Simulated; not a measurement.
{"series": "CH* → C* + H*, on the clean faces of conductors", "what_changes": "the face", "about": "These values are gathered from the members' own records, and the series may have further members that aren't given here. A pair of members is compared in the methods that have both. The methods disagree on it if two put it in opposite orders, each by more than any stated margin, and it's otherwise too close to tell if one is within that margin. Signs are counted likewise. A percentage is null where the mean size is within the margin. Agreement between methods doesn't show that they're right.", "quantities": [{"quantity": "the reaction's energy, in eV", "methods_and_checks": ["Plane-wave PAW DFT. rev-vdW-DF2 made the structures and vibrations, from starts that learned potentials proposed, and r²SCAN+rVV10, optB88-vdW and RPBE are single points on those structures. optB88-vdW is close kin to rev-vdW-DF2, so their agreement shows little, and RPBE has no dispersion, so it binds large fragments too weakly. A star marks what is adsorbed. Each fragment is alone in its cell on a clean face, where a film that grows is crowded and rough. Energies are electronic, with no zero-point energy unless they say so. Against 9 binding energies of H, O and small molecules on Ru, Rh and Ir, derived from measurements, the mean absolute error was 0.33 eV (29% of the mean size) in rev-vdW-DF2, 0.49 (43%) in r²SCAN+rVV10, 0.33 (29%) in optB88-vdW and 0.29 (25%) in RPBE. In rev-vdW-DF2, all of them were too strong. RPBE's error is mostly that of NH₃ and two alkanes, which it binds too weakly or not at all. In rev-vdW-DF2, 7 differences between them of over 0.2 eV (0.61 on average) were 25% off, and 100% had the right sign. So rev-vdW-DF2 missed our pass mark (0.2 eV and 25%, with differences under 50% off and 85% right in sign). Trends between faces are barely tested. No measured case had a halogen, a precursor or a large ligand, or was on Mo or a compound."], "members": [{"member": "Al₃Sc(111)", "note": "C* has an atom of C sunk below the slab's outer ones, and lies 0.60 eV in rev-vdW-DF2 under its lowest pose without that. Sites under a face weren't sought, so another face's or fragment's may have been missed.", "rev-vdW-DF2": -0.41, "r²SCAN+rVV10": -0.31, "optB88-vdW": -0.4, "RPBE": -0.2}, {"member": "Al₃Ta(110)", "rev-vdW-DF2": 1.21, "r²SCAN+rVV10": 1.28, "optB88-vdW": 1.2, "RPBE": 1.27}, {"member": "Al₃Ti(110)", "rev-vdW-DF2": 0.78, "r²SCAN+rVV10": 0.83, "optB88-vdW": 0.74, "RPBE": 0.88}, {"member": "C49-TiSi₂(021)", "rev-vdW-DF2": 0.19, "r²SCAN+rVV10": 0.19, "optB88-vdW": 0.15, "RPBE": 0.3}, {"member": "C54-TiSi₂(111)", "note": "C* moves an atom of the slab by 1.31 Å, so it doesn't simply lie on the face as that was cut.", "rev-vdW-DF2": 0.15, "r²SCAN+rVV10": 0.21, "optB88-vdW": 0.12, "RPBE": 0.24}, {"member": "C54-TiSi₂(131)", "note": "C* moves an atom of the slab by 0.88 Å, so it doesn't simply lie on the face as that was cut.", "rev-vdW-DF2": 0.74, "r²SCAN+rVV10": 0.84, "optB88-vdW": 0.7, "RPBE": 0.85}, {"member": "Co(0001)", "rev-vdW-DF2": 0.28, "r²SCAN+rVV10": 0.4, "optB88-vdW": 0.33, "RPBE": 0.44}, {"member": "CoAl(110)", "rev-vdW-DF2": -0.14, "r²SCAN+rVV10": -0.25, "optB88-vdW": -0.1, "RPBE": 0.11}, {"member": "CoSi(100)", "note": "C* moves an atom of the slab by 0.83 Å, so it doesn't simply lie on the face as that was cut.", "rev-vdW-DF2": 1.08, "r²SCAN+rVV10": 1.25, "optB88-vdW": 1.06, "RPBE": 1.26}, {"member": "CoSi₂(110)", "rev-vdW-DF2": 0.91, "r²SCAN+rVV10": 0.86, "optB88-vdW": 0.91, "RPBE": 0.96}, {"member": "CoSi₂(111)", "note": "C* moves an atom of the slab by 1.04 Å, so it doesn't simply lie on the face as that was cut.", "rev-vdW-DF2": 0.58, "r²SCAN+rVV10": 0.6, "optB88-vdW": 0.56, "RPBE": 0.62}, {"member": "CsCl-type RuSi(110)", "rev-vdW-DF2": 0.42, "r²SCAN+rVV10": 0.34, "optB88-vdW": 0.44, "RPBE": 0.61}, {"member": "Cu(111)", "rev-vdW-DF2": 1.25, "r²SCAN+rVV10": 1.13, "optB88-vdW": 1.3, "RPBE": 1.34}, {"member": "D0₂₃-ZrAl₃(110)", "rev-vdW-DF2": 0.66, "r²SCAN+rVV10": 0.78, "optB88-vdW": 0.62, "RPBE": 0.76}, {"member": "HfN(100)", "rev-vdW-DF2": 0.18, "r²SCAN+rVV10": -0.04, "optB88-vdW": 0.05, "RPBE": 0.05}, {"member": "HfSi(210)", "note": "C* moves an atom of the slab by 0.99 Å, so it doesn't simply lie on the face as that was cut.", "rev-vdW-DF2": 0.78, "r²SCAN+rVV10": 0.95, "optB88-vdW": 0.75, "RPBE": 1.01}, {"member": "Ir(100)", "rev-vdW-DF2": 0.09, "r²SCAN+rVV10": 0.01, "optB88-vdW": 0.13, "RPBE": 0.14}, {"member": "Ir(111)", "rev-vdW-DF2": 0.47, "r²SCAN+rVV10": 0.37, "optB88-vdW": 0.5, "RPBE": 0.54}, {"member": "Ir(211)", "rev-vdW-DF2": 0.05, "r²SCAN+rVV10": -0.08, "optB88-vdW": 0.09, "RPBE": 0.12}, {"member": "IrAl(110)", "rev-vdW-DF2": 0.35, "r²SCAN+rVV10": 0.32, "optB88-vdW": 0.33, "RPBE": 0.6}, {"member": "IrSi(011)", "rev-vdW-DF2": 0.7, "r²SCAN+rVV10": 0.5, "optB88-vdW": 0.8, "RPBE": 0.65}, {"member": "MnP-type RhSi(011)", "rev-vdW-DF2": 0.65, "r²SCAN+rVV10": 0.66, "optB88-vdW": 0.55, "RPBE": 0.62}, {"member": "Mo(110)", "rev-vdW-DF2": -0.01, "r²SCAN+rVV10": -0.03, "optB88-vdW": 0.04, "RPBE": 0.16}, {"member": "Mo(111)", "rev-vdW-DF2": 0.03, "r²SCAN+rVV10": -0.04, "optB88-vdW": 0.02, "RPBE": 0.0}, {"member": "Mo(321)", "rev-vdW-DF2": -0.18, "r²SCAN+rVV10": -0.26, "optB88-vdW": -0.19, "RPBE": -0.2}, {"member": "Mo₃Si(110)", "rev-vdW-DF2": 1.02, "r²SCAN+rVV10": 1.06, "optB88-vdW": 1.1, "RPBE": 1.14}, {"member": "Mo₅Si₃(110)", "rev-vdW-DF2": 0.64, "r²SCAN+rVV10": 0.65, "optB88-vdW": 0.63, "RPBE": 0.69}, {"member": "NbSi₂(10-12)", "rev-vdW-DF2": 0.58, "r²SCAN+rVV10": 0.68, "optB88-vdW": 0.6, "RPBE": 0.72}, {"member": "Ni(111)", "rev-vdW-DF2": 0.43, "r²SCAN+rVV10": 0.42, "optB88-vdW": 0.48, "RPBE": 0.58}, {"member": "NiAl(100)", "rev-vdW-DF2": -0.13, "r²SCAN+rVV10": -0.22, "optB88-vdW": -0.16, "RPBE": 0.04}, {"member": "NiAl(110)", "rev-vdW-DF2": 0.27, "r²SCAN+rVV10": 0.14, "optB88-vdW": 0.32, "RPBE": 0.41}, {"member": "NiSi(010)", "rev-vdW-DF2": 0.46, "r²SCAN+rVV10": 0.38, "optB88-vdW": 0.47, "RPBE": 0.55}, {"member": "NiSi(111)", "note": "C* moves distant atoms of the slab by up to 0.46 Å, so its energy may include a change of the face itself.", "rev-vdW-DF2": 0.42, "r²SCAN+rVV10": 0.24, "optB88-vdW": 0.39, "RPBE": 0.43}, {"member": "NiSi₂(111)", "rev-vdW-DF2": 1.03, "r²SCAN+rVV10": 1.15, "optB88-vdW": 0.96, "RPBE": 0.96}, {"member": "Ni₂Al₃(10-11)", "rev-vdW-DF2": 0.57, "r²SCAN+rVV10": 0.58, "optB88-vdW": 0.5, "RPBE": 0.61}, {"member": "Pt(111)", "rev-vdW-DF2": 0.46, "r²SCAN+rVV10": 0.29, "optB88-vdW": 0.55, "RPBE": 0.61}, {"member": "PtSi(011)", "note": "CH* moves an atom of the slab by 0.8 Å, so it doesn't simply lie on the face as that was cut.", "rev-vdW-DF2": 0.71, "r²SCAN+rVV10": 0.61, "optB88-vdW": 0.77, "RPBE": 0.64}, {"member": "Rh(100)", "rev-vdW-DF2": -0.2, "r²SCAN+rVV10": -0.31, "optB88-vdW": -0.14, "RPBE": -0.11}, {"member": "Rh(111)", "rev-vdW-DF2": 0.28, "r²SCAN+rVV10": 0.17, "optB88-vdW": 0.35, "RPBE": 0.37}, {"member": "Rh(211)", "rev-vdW-DF2": -0.16, "r²SCAN+rVV10": -0.24, "optB88-vdW": -0.09, "RPBE": -0.11}, {"member": "RhAl(110)", "rev-vdW-DF2": 0.58, "r²SCAN+rVV10": 0.58, "optB88-vdW": 0.64, "RPBE": 0.75}, {"member": "Ru(0001)", "rev-vdW-DF2": 0.05, "r²SCAN+rVV10": -0.04, "optB88-vdW": 0.11, "RPBE": 0.12}, {"member": "Ru(10-11)", "rev-vdW-DF2": -0.12, "r²SCAN+rVV10": -0.23, "optB88-vdW": -0.03, "RPBE": -0.03}, {"member": "Ru(10-15)", "rev-vdW-DF2": -0.01, "r²SCAN+rVV10": -0.07, "optB88-vdW": 0.03, "RPBE": 0.01}, {"member": "RuAl(100)", "rev-vdW-DF2": 0.53, "r²SCAN+rVV10": 0.76, "optB88-vdW": 0.42, "RPBE": 0.43}, {"member": "RuAl(110)", "rev-vdW-DF2": -0.02, "r²SCAN+rVV10": -0.11, "optB88-vdW": 0.02, "RPBE": 0.03}, {"member": "ScSi(010)", "rev-vdW-DF2": 0.51, "r²SCAN+rVV10": 0.59, "optB88-vdW": 0.5, "RPBE": 0.7}, {"member": "TaSi₂(10-12)", "note": "C* moves an atom of the slab by 0.83 Å, so it doesn't simply lie on the face as that was cut.", "rev-vdW-DF2": 0.79, "r²SCAN+rVV10": 0.86, "optB88-vdW": 0.79, "RPBE": 0.93}, {"member": "TiN(100)", "rev-vdW-DF2": 1.04, "r²SCAN+rVV10": 0.93, "optB88-vdW": 0.94, "RPBE": 1.02}, {"member": "TiSi(210)", "note": "C* moves an atom of the slab by 1.02 Å, so it doesn't simply lie on the face as that was cut.", "rev-vdW-DF2": 0.73, "r²SCAN+rVV10": 0.9, "optB88-vdW": 0.7, "RPBE": 0.94}, {"member": "Ti₅Si₃(0001)", "note": "CH* has no spin in r²SCAN+rVV10, which would make the slab a stronger magnet. Its energy includes rev-vdW-DF2's change with spin less the clean slab's, of -0.02 eV. CH* had the program's warning on its electronic state: unconfirmed state. C* has no spin in r²SCAN+rVV10, which would make the slab a stronger magnet. Its energy includes rev-vdW-DF2's change with spin less the clean slab's, of 0.00 eV. C* had the program's warning on its electronic state: unconfirmed state. C* has an atom of C sunk below the slab's outer ones, and lies 2.29 eV in rev-vdW-DF2 under its lowest pose without that. Sites under a face weren't sought, so another face's or fragment's may have been missed. H* has no spin in r²SCAN+rVV10, which would make the slab a stronger magnet. Its energy includes rev-vdW-DF2's change with spin less the clean slab's, of -0.03 eV. H* had the program's warning on its electronic state: changed order, unconfirmed state.", "rev-vdW-DF2": -3.07, "r²SCAN+rVV10": -3.15, "optB88-vdW": -3.03, "RPBE": -2.71}, {"member": "W(110)", "rev-vdW-DF2": 0.11, "r²SCAN+rVV10": 0.01, "optB88-vdW": 0.17, "RPBE": 0.25}, {"member": "ZrSi₂(021)", "rev-vdW-DF2": 0.1, "r²SCAN+rVV10": 0.07, "optB88-vdW": 0.06, "RPBE": 0.19}, {"member": "hexagonal MoSi₂(10-11)", "rev-vdW-DF2": 0.16, "r²SCAN+rVV10": 0.12, "optB88-vdW": 0.15, "RPBE": 0.26}, {"member": "tetragonal MoSi₂(110)", "rev-vdW-DF2": 0.88, "r²SCAN+rVV10": 0.98, "optB88-vdW": 0.86, "RPBE": 0.94}, {"member": "tetragonal MoSi₂(112)", "note": "CH* moves distant atoms of the slab by up to 0.46 Å, so its energy may include a change of the face itself. C* moves distant atoms of the slab by up to 0.43 Å, so its energy may include a change of the face itself.", "rev-vdW-DF2": 0.95, "r²SCAN+rVV10": 1.02, "optB88-vdW": 0.9, "RPBE": 0.94}, {"member": "tetragonal WSi₂(112)", "note": "CH* moves distant atoms of the slab by up to 0.43 Å, so its energy may include a change of the face itself. C* moves distant atoms of the slab by up to 0.41 Å, so its energy may include a change of the face itself.", "rev-vdW-DF2": 0.81, "r²SCAN+rVV10": 0.87, "optB88-vdW": 0.76, "RPBE": 0.8}, {"member": "β-Mo₂N(001)", "rev-vdW-DF2": -0.25, "r²SCAN+rVV10": -0.2, "optB88-vdW": -0.16, "RPBE": -0.09}, {"member": "γ-TiAl(110)", "rev-vdW-DF2": -0.02, "r²SCAN+rVV10": -0.05, "optB88-vdW": -0.04, "RPBE": 0.1}, {"member": "δ-Ni₂Si(100)", "rev-vdW-DF2": 0.66, "r²SCAN+rVV10": 0.6, "optB88-vdW": 0.8, "RPBE": 0.64}, {"member": "ε-TaN(10-11)", "rev-vdW-DF2": 0.56, "r²SCAN+rVV10": 0.63, "optB88-vdW": 0.54, "RPBE": 0.64}, {"member": "η₂-CuAl(001)", "rev-vdW-DF2": 0.83, "r²SCAN+rVV10": 1.11, "optB88-vdW": 0.73, "RPBE": 0.84}, {"member": "θ-CuAl₂(001)", "rev-vdW-DF2": 1.11, "r²SCAN+rVV10": 1.32, "optB88-vdW": 1.06, "RPBE": 1.08}, {"member": "θ-CuAl₂(101)", "note": "C* moves an atom of the slab by 0.9 Å, so it doesn't simply lie on the face as that was cut.", "rev-vdW-DF2": 0.3, "r²SCAN+rVV10": 0.26, "optB88-vdW": 0.3, "RPBE": 0.29}], "agreement": {"margin": 0.05, "all methods but RPBE": {"on_each_member's_sign": {"agree": 53, "disagree": 1, "too_close_to_tell": 10}, "on_each_pair's_order": {"agree": 1707, "disagree": 66, "too_close_to_tell": 243}}, "all methods": {"on_each_member's_sign": {"agree": 51, "disagree": 2, "too_close_to_tell": 11}, "on_each_pair's_order": {"agree": 1650, "disagree": 102, "too_close_to_tell": 264}}, "r²SCAN+rVV10 against rev-vdW-DF2": {"on_each_member's_sign": {"agree": 54, "disagree": 0, "too_close_to_tell": 10}, "on_each_pair's_order": {"agree": 1776, "disagree": 29, "too_close_to_tell": 211}, "mean_difference": -0.00828, "mean_absolute_difference_as_percent_of_the_mean_size": 17.3, "mean_absolute_difference_in_changes_between_members_as_percent_of_their_mean_size": 21.8}, "optB88-vdW against rev-vdW-DF2": {"on_each_member's_sign": {"agree": 55, "disagree": 0, "too_close_to_tell": 9}, "on_each_pair's_order": {"agree": 1804, "disagree": 13, "too_close_to_tell": 199}, "mean_difference": 0.00391, "mean_absolute_difference_as_percent_of_the_mean_size": 8.8, "mean_absolute_difference_in_changes_between_members_as_percent_of_their_mean_size": 11.3}, "RPBE against rev-vdW-DF2": {"on_each_member's_sign": {"agree": 53, "disagree": 1, "too_close_to_tell": 10}, "on_each_pair's_order": {"agree": 1747, "disagree": 38, "too_close_to_tell": 231}, "mean_difference": 0.0833, "mean_absolute_difference_as_percent_of_the_mean_size": 19.3, "mean_absolute_difference_in_changes_between_members_as_percent_of_their_mean_size": 18.4}}}, {"quantity": "the barrier, as the rise from the reactants to the highest of them, the top and the products, in eV", "methods_and_checks": ["Plane-wave PAW DFT. rev-vdW-DF2 made the structures and vibrations, from starts that learned potentials proposed, and r²SCAN+rVV10, optB88-vdW and RPBE are single points on those structures. optB88-vdW is close kin to rev-vdW-DF2, so their agreement shows little, and RPBE has no dispersion, so it binds large fragments too weakly. A star marks what is adsorbed. Each fragment is alone in its cell on a clean face, where a film that grows is crowded and rough. Energies are electronic, with no zero-point energy unless they say so. Against 15 barriers of small molecules on Ru, Rh, Ir and NiAl, derived from measurements (three are those of functionals that match molecular beams, one of them RPBE), the mean absolute error was 0.41 eV (46% of the mean size) in rev-vdW-DF2, 0.50 (55%) in r²SCAN+rVV10, 0.35 (39%) in optB88-vdW and 0.16 (18%) in RPBE. On average rev-vdW-DF2 put the 7 from the gas 0.56 eV (77%) too low, the 5 splittings on the surface 0.29 eV (31%) too low and the 3 recombinations 0.28 eV (22%) too high. In rev-vdW-DF2, 29 differences between them of over 0.2 eV (0.87 on average) were 58% off, and 86% had the right sign. So rev-vdW-DF2 missed our pass mark (0.2 eV and 25%, with differences under 50% off and 85% right in sign). RPBE met it. Trends between faces are barely tested. No measured case had a halogen, a precursor or a large ligand, or was on Mo or a silicide."], "members": [{"member": "Al₃Sc(111)", "note": "C* has an atom of C sunk below the slab's outer ones, and lies 0.60 eV in rev-vdW-DF2 under its lowest pose without that. Sites under a face weren't sought, so another face's or fragment's may have been missed.", "rev-vdW-DF2": 1.44, "r²SCAN+rVV10": 1.56, "optB88-vdW": 1.45, "RPBE": 1.54}, {"member": "Al₃Ta(110)", "rev-vdW-DF2": 1.82, "r²SCAN+rVV10": 1.91, "optB88-vdW": 1.85, "RPBE": 1.89}, {"member": "Al₃Ti(110)", "rev-vdW-DF2": 1.22, "r²SCAN+rVV10": 1.34, "optB88-vdW": 1.19, "RPBE": 1.3}, {"member": "C49-TiSi₂(021)", "rev-vdW-DF2": 1.5, "r²SCAN+rVV10": 1.67, "optB88-vdW": 1.51, "RPBE": 1.57}, {"member": "C54-TiSi₂(111)", "note": "C* moves an atom of the slab by 1.31 Å, so it doesn't simply lie on the face as that was cut.", "rev-vdW-DF2": 1.12, "r²SCAN+rVV10": 1.28, "optB88-vdW": 1.14, "RPBE": 1.23}, {"member": "C54-TiSi₂(131)", "note": "C* moves an atom of the slab by 0.88 Å, so it doesn't simply lie on the face as that was cut.", "rev-vdW-DF2": 1.53, "r²SCAN+rVV10": 1.72, "optB88-vdW": 1.61, "RPBE": 1.56}, {"member": "Co(0001)", "rev-vdW-DF2": 1.03, "r²SCAN+rVV10": 1.22, "optB88-vdW": 1.09, "RPBE": 1.2}, {"member": "CoAl(110)", "rev-vdW-DF2": 0.9, "r²SCAN+rVV10": 0.85, "optB88-vdW": 0.95, "RPBE": 1.14}, {"member": "CoSi(100)", "note": "C* moves an atom of the slab by 0.83 Å, so it doesn't simply lie on the face as that was cut.", "rev-vdW-DF2": 1.85, "r²SCAN+rVV10": 2.02, "optB88-vdW": 1.87, "RPBE": 1.9}, {"member": "CoSi₂(110)", "rev-vdW-DF2": 1.78, "r²SCAN+rVV10": 1.88, "optB88-vdW": 1.8, "RPBE": 1.86}, {"member": "CoSi₂(111)", "note": "C* moves an atom of the slab by 1.04 Å, so it doesn't simply lie on the face as that was cut. The top moves an atom of the slab by 1.23 Å, so it doesn't simply lie on the face as that was cut.", "rev-vdW-DF2": 1.27, "r²SCAN+rVV10": 1.39, "optB88-vdW": 1.28, "RPBE": 1.32}, {"member": "CsCl-type RuSi(110)", "note": "The top moves an atom of the slab by 1.15 Å, so it doesn't simply lie on the face as that was cut.", "rev-vdW-DF2": 1.08, "r²SCAN+rVV10": 1.17, "optB88-vdW": 1.0, "RPBE": 1.19}, {"member": "Cu(111)", "rev-vdW-DF2": 1.87, "r²SCAN+rVV10": 1.82, "optB88-vdW": 1.94, "RPBE": 1.99}, {"member": "D0₂₃-ZrAl₃(110)", "note": "The top moves an atom of the slab by 0.99 Å, so it doesn't simply lie on the face as that was cut.", "rev-vdW-DF2": 1.62, "r²SCAN+rVV10": 1.88, "optB88-vdW": 1.62, "RPBE": 1.75}, {"member": "HfN(100)", "rev-vdW-DF2": 1.24, "r²SCAN+rVV10": 1.26, "optB88-vdW": 1.2, "RPBE": 1.25}, {"member": "HfSi(210)", "note": "C* moves an atom of the slab by 0.99 Å, so it doesn't simply lie on the face as that was cut.", "rev-vdW-DF2": 1.69, "r²SCAN+rVV10": 1.84, "optB88-vdW": 1.73, "RPBE": 1.78}, {"member": "Ir(100)", "rev-vdW-DF2": 1.03, "r²SCAN+rVV10": 1.06, "optB88-vdW": 1.09, "RPBE": 1.08}, {"member": "Ir(111)", "rev-vdW-DF2": 1.1, "r²SCAN+rVV10": 1.05, "optB88-vdW": 1.17, "RPBE": 1.17}, {"member": "Ir(211)", "rev-vdW-DF2": 0.94, "r²SCAN+rVV10": 0.89, "optB88-vdW": 0.99, "RPBE": 0.99}, {"member": "IrAl(110)", "note": "The top moves an atom of the slab by 1.04 Å, so it doesn't simply lie on the face as that was cut.", "rev-vdW-DF2": 1.32, "r²SCAN+rVV10": 1.48, "optB88-vdW": 1.23, "RPBE": 1.56}, {"member": "IrSi(011)", "note": "The top moves an atom of the slab by 0.78 Å, so it doesn't simply lie on the face as that was cut.", "rev-vdW-DF2": 1.43, "r²SCAN+rVV10": 1.43, "optB88-vdW": 1.49, "RPBE": 1.49}, {"member": "MnP-type RhSi(011)", "rev-vdW-DF2": 1.45, "r²SCAN+rVV10": 1.54, "optB88-vdW": 1.43, "RPBE": 1.49}, {"member": "Mo(110)", "rev-vdW-DF2": 1.11, "r²SCAN+rVV10": 1.18, "optB88-vdW": 1.17, "RPBE": 1.24}, {"member": "Mo(111)", "rev-vdW-DF2": 0.78, "r²SCAN+rVV10": 0.78, "optB88-vdW": 0.84, "RPBE": 0.78}, {"member": "Mo(321)", "rev-vdW-DF2": 0.76, "r²SCAN+rVV10": 0.78, "optB88-vdW": 0.8, "RPBE": 0.76}, {"member": "Mo₃Si(110)", "rev-vdW-DF2": 1.3, "r²SCAN+rVV10": 1.41, "optB88-vdW": 1.34, "RPBE": 1.41}, {"member": "Mo₅Si₃(110)", "rev-vdW-DF2": 1.54, "r²SCAN+rVV10": 1.59, "optB88-vdW": 1.58, "RPBE": 1.59}, {"member": "NbSi₂(10-12)", "rev-vdW-DF2": 1.52, "r²SCAN+rVV10": 1.69, "optB88-vdW": 1.57, "RPBE": 1.64}, {"member": "Ni(111)", "rev-vdW-DF2": 1.3, "r²SCAN+rVV10": 1.27, "optB88-vdW": 1.36, "RPBE": 1.43}, {"member": "NiAl(100)", "rev-vdW-DF2": 1.45, "r²SCAN+rVV10": 1.47, "optB88-vdW": 1.49, "RPBE": 1.63}, {"member": "NiAl(110)", "rev-vdW-DF2": 1.14, "r²SCAN+rVV10": 1.1, "optB88-vdW": 1.2, "RPBE": 1.28}, {"member": "NiSi(010)", "rev-vdW-DF2": 0.96, "r²SCAN+rVV10": 1.01, "optB88-vdW": 1.04, "RPBE": 1.08}, {"member": "NiSi(111)", "note": "C* moves distant atoms of the slab by up to 0.46 Å, so its energy may include a change of the face itself.", "rev-vdW-DF2": 1.76, "r²SCAN+rVV10": 1.87, "optB88-vdW": 1.78, "RPBE": 1.78}, {"member": "NiSi₂(111)", "rev-vdW-DF2": 1.71, "r²SCAN+rVV10": 1.83, "optB88-vdW": 1.7, "RPBE": 1.71}, {"member": "Ni₂Al₃(10-11)", "rev-vdW-DF2": 1.95, "r²SCAN+rVV10": 2.11, "optB88-vdW": 1.93, "RPBE": 2.03}, {"member": "Pt(111)", "rev-vdW-DF2": 1.2, "r²SCAN+rVV10": 1.1, "optB88-vdW": 1.3, "RPBE": 1.36}, {"member": "PtSi(011)", "note": "CH* moves an atom of the slab by 0.8 Å, so it doesn't simply lie on the face as that was cut. The top moves an atom of the slab by 0.96 Å, so it doesn't simply lie on the face as that was cut.", "rev-vdW-DF2": 2.09, "r²SCAN+rVV10": 2.27, "optB88-vdW": 2.11, "RPBE": 2.21}, {"member": "Rh(100)", "rev-vdW-DF2": 0.64, "r²SCAN+rVV10": 0.61, "optB88-vdW": 0.74, "RPBE": 0.73}, {"member": "Rh(111)", "rev-vdW-DF2": 1.03, "r²SCAN+rVV10": 0.98, "optB88-vdW": 1.09, "RPBE": 1.1}, {"member": "Rh(211)", "rev-vdW-DF2": 0.72, "r²SCAN+rVV10": 0.72, "optB88-vdW": 0.81, "RPBE": 0.77}, {"member": "RhAl(110)", "rev-vdW-DF2": 1.42, "r²SCAN+rVV10": 1.48, "optB88-vdW": 1.49, "RPBE": 1.61}, {"member": "Ru(0001)", "rev-vdW-DF2": 0.84, "r²SCAN+rVV10": 0.82, "optB88-vdW": 0.9, "RPBE": 0.9}, {"member": "Ru(10-11)", "rev-vdW-DF2": 0.9, "r²SCAN+rVV10": 0.88, "optB88-vdW": 1.01, "RPBE": 0.97}, {"member": "Ru(10-15)", "rev-vdW-DF2": 0.87, "r²SCAN+rVV10": 0.88, "optB88-vdW": 0.93, "RPBE": 0.92}, {"member": "RuAl(100)", "rev-vdW-DF2": 1.45, "r²SCAN+rVV10": 1.45, "optB88-vdW": 1.48, "RPBE": 1.62}, {"member": "RuAl(110)", "rev-vdW-DF2": 0.95, "r²SCAN+rVV10": 0.96, "optB88-vdW": 1.0, "RPBE": 1.01}, {"member": "ScSi(010)", "rev-vdW-DF2": 1.23, "r²SCAN+rVV10": 1.33, "optB88-vdW": 1.21, "RPBE": 1.29}, {"member": "TaSi₂(10-12)", "note": "C* moves an atom of the slab by 0.83 Å, so it doesn't simply lie on the face as that was cut. The top moves an atom of the slab by 0.76 Å, so it doesn't simply lie on the face as that was cut.", "rev-vdW-DF2": 1.45, "r²SCAN+rVV10": 1.59, "optB88-vdW": 1.49, "RPBE": 1.58}, {"member": "TiN(100)", "rev-vdW-DF2": 1.47, "r²SCAN+rVV10": 1.5, "optB88-vdW": 1.42, "RPBE": 1.51}, {"member": "TiSi(210)", "note": "C* moves an atom of the slab by 1.02 Å, so it doesn't simply lie on the face as that was cut.", "rev-vdW-DF2": 1.45, "r²SCAN+rVV10": 1.58, "optB88-vdW": 1.51, "RPBE": 1.52}, {"member": "Ti₅Si₃(0001)", "note": "CH* has no spin in r²SCAN+rVV10, which would make the slab a stronger magnet. Its energy includes rev-vdW-DF2's change with spin less the clean slab's, of -0.02 eV. CH* had the program's warning on its electronic state: unconfirmed state. C* has no spin in r²SCAN+rVV10, which would make the slab a stronger magnet. Its energy includes rev-vdW-DF2's change with spin less the clean slab's, of 0.00 eV. C* had the program's warning on its electronic state: unconfirmed state. C* has an atom of C sunk below the slab's outer ones, and lies 2.29 eV in rev-vdW-DF2 under its lowest pose without that. Sites under a face weren't sought, so another face's or fragment's may have been missed. H* has no spin in r²SCAN+rVV10, which would make the slab a stronger magnet. Its energy includes rev-vdW-DF2's change with spin less the clean slab's, of -0.03 eV. H* had the program's warning on its electronic state: changed order, unconfirmed state. The top has no spin in r²SCAN+rVV10, which would make the slab a stronger magnet. Its energy includes rev-vdW-DF2's change with spin less the clean slab's, of -0.02 eV. The top had the program's warning on its electronic state: unconfirmed state.", "rev-vdW-DF2": 0.83, "r²SCAN+rVV10": 0.92, "optB88-vdW": 0.89, "RPBE": 1.03}, {"member": "W(110)", "rev-vdW-DF2": 1.28, "r²SCAN+rVV10": 1.27, "optB88-vdW": 1.33, "RPBE": 1.32}, {"member": "ZrSi₂(021)", "rev-vdW-DF2": 1.62, "r²SCAN+rVV10": 1.73, "optB88-vdW": 1.6, "RPBE": 1.65}, {"member": "hexagonal MoSi₂(10-11)", "rev-vdW-DF2": 1.59, "r²SCAN+rVV10": 1.7, "optB88-vdW": 1.66, "RPBE": 1.69}, {"member": "tetragonal MoSi₂(110)", "rev-vdW-DF2": 1.65, "r²SCAN+rVV10": 1.81, "optB88-vdW": 1.67, "RPBE": 1.73}, {"member": "tetragonal MoSi₂(112)", "note": "CH* moves distant atoms of the slab by up to 0.46 Å, so its energy may include a change of the face itself. C* moves distant atoms of the slab by up to 0.43 Å, so its energy may include a change of the face itself. The top moves distant atoms of the slab by up to 0.52 Å, so its energy may include a change of the face itself.", "rev-vdW-DF2": 1.88, "r²SCAN+rVV10": 1.99, "optB88-vdW": 1.9, "RPBE": 1.91}, {"member": "tetragonal WSi₂(112)", "note": "CH* moves distant atoms of the slab by up to 0.43 Å, so its energy may include a change of the face itself. C* moves distant atoms of the slab by up to 0.41 Å, so its energy may include a change of the face itself.", "rev-vdW-DF2": 1.89, "r²SCAN+rVV10": 2.04, "optB88-vdW": 1.91, "RPBE": 1.91}, {"member": "β-Mo₂N(001)", "rev-vdW-DF2": 0.51, "r²SCAN+rVV10": 0.53, "optB88-vdW": 0.57, "RPBE": 0.61}, {"member": "γ-TiAl(110)", "rev-vdW-DF2": 1.17, "r²SCAN+rVV10": 1.23, "optB88-vdW": 1.19, "RPBE": 1.26}, {"member": "δ-Ni₂Si(100)", "rev-vdW-DF2": 1.14, "r²SCAN+rVV10": 1.11, "optB88-vdW": 1.27, "RPBE": 1.18}, {"member": "ε-TaN(10-11)", "rev-vdW-DF2": 1.9, "r²SCAN+rVV10": 2.05, "optB88-vdW": 1.89, "RPBE": 1.98}, {"member": "η₂-CuAl(001)", "rev-vdW-DF2": 1.92, "r²SCAN+rVV10": 2.23, "optB88-vdW": 1.89, "RPBE": 1.97}, {"member": "θ-CuAl₂(001)", "rev-vdW-DF2": 2.21, "r²SCAN+rVV10": 2.46, "optB88-vdW": 2.19, "RPBE": 2.26}, {"member": "θ-CuAl₂(101)", "note": "C* moves an atom of the slab by 0.9 Å, so it doesn't simply lie on the face as that was cut.", "rev-vdW-DF2": 1.31, "r²SCAN+rVV10": 1.44, "optB88-vdW": 1.31, "RPBE": 1.39}], "agreement": {"margin": 0.05, "all methods but RPBE": {"on_each_member's_sign": {"agree": 64, "disagree": 0}, "on_each_pair's_order": {"agree": 1735, "disagree": 42, "too_close_to_tell": 239}}, "all methods": {"on_each_member's_sign": {"agree": 64, "disagree": 0}, "on_each_pair's_order": {"agree": 1693, "disagree": 64, "too_close_to_tell": 259}}, "r²SCAN+rVV10 against rev-vdW-DF2": {"on_each_member's_sign": {"agree": 64, "disagree": 0}, "on_each_pair's_order": {"agree": 1789, "disagree": 15, "too_close_to_tell": 212}, "mean_difference": 0.0764, "mean_absolute_difference_as_percent_of_the_mean_size": 6.9, "mean_absolute_difference_in_changes_between_members_as_percent_of_their_mean_size": 22.6}, "optB88-vdW against rev-vdW-DF2": {"on_each_member's_sign": {"agree": 64, "disagree": 0}, "on_each_pair's_order": {"agree": 1807, "disagree": 4, "too_close_to_tell": 205}, "mean_difference": 0.0323, "mean_absolute_difference_as_percent_of_the_mean_size": 3.4, "mean_absolute_difference_in_changes_between_members_as_percent_of_their_mean_size": 10.9}, "RPBE against rev-vdW-DF2": {"on_each_member's_sign": {"agree": 64, "disagree": 0}, "on_each_pair's_order": {"agree": 1786, "disagree": 7, "too_close_to_tell": 223}, "mean_difference": 0.0856, "mean_absolute_difference_as_percent_of_the_mean_size": 6.4, "mean_absolute_difference_in_changes_between_members_as_percent_of_their_mean_size": 13.6}}}]}